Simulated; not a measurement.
{"formula": "FeP4", "space_group": "C2/c", "property": "Mössbauer parameters", "of": {"nucleus": "57Fe"}, "method": {"name": "r²SCAN", "program": "dft", "known_error": "In our tests its isomer shifts missed 37 measured ones by 0.07 mm/s on average, and its splittings were typically a quarter off, but far more in FeSi, FeP and FeSe and where d orbitals are nearly degenerate."}, "notes": ["The parameters are for atoms at rest. Velocities are for the γ ray of 14.41 keV. The splitting has the sign of eQVzz, for the excited level's tabulated quadrupole moment Q of +160 mb (Stone, IAEA, INDC(NDS)-0833, 2021).", "The isomer shift is against α-iron, at room temperature, from the density at the nucleus by a straight line that is fitted to the measured shifts of 37 sites.", "The remaining notes are on the crystal's structure and ground state.", "A crystal with this formula and space group has been made, but this one began from another, predicted structure, and needn't have the same arrangement of atoms.", "r²SCAN puts the magnetic metals Cr, Fe and Co too low in energy beside many of their compounds, so one that has been made can seem unstable, most of all where that element is among its competing phases."], "structure": {"cell": {"a": 5.044, "b": 10.387, "c": 6.044, "beta": 113.4}, "sites": [["Fe", "4e", 0, 0.0869, 0.25], ["P", "8f", 0.2325, 0.2648, 0.8143], ["P", "8f", 0.2438, 0.4316, 0.3368]], "relaxed_in": "r²SCAN", "starting_structure": "a calculated one from the Alexandria database"}, "values": {"sites": {"Fe": {"isomer_shift_mm_per_s": 0.09, "quadrupole_splitting_mm_per_s": 0.43, "Vzz_1e21_V_per_m2": 2.61, "asymmetry": 0.01, "Vzz_axis": "at 68° to its shortest bond (to P)"}}}, "ground_state": {"method": "r²SCAN", "program": "dft", "energy_above_hull_meV_per_atom": 14, "magnetic_order": "none"}, "notes_on_the_results": {"notes": ["By Löwdin's projections, Fe's d orbitals hold 7.12 electrons, and dxy + dx²−y² − (dxz + dyz)/2 − dz² is +0.04, with z along the axis of Vzz. These counts move charge from anions to cations, so they compare only between sites with like neighbours, and to about 0.03 electron. A positive imbalance makes Vzz more positive, but uneven p orbitals, which aren't counted, often outweigh it.", "The remaining notes are on the crystal's structure and ground state.", "The crystal lies 14 meV per atom above another structure of this formula, a measured one (COD 1539808) in space group C2/c too but with its atoms arranged differently.", "At its size, the gap in r²SCAN is typically 20 to 40% too narrow, by our tests, and can be under half the real one."]}, "run_times": {"this_property": ["r²SCAN single point with electric field gradients (10 atoms, 288 k-points): 27 s on 4 vCPUs (Intel Xeon).", "r²SCAN single point (10 atoms, 288 k-points): 18 s on 4 vCPUs (Intel Xeon).", "Together these used 3.0 vCPU-minutes."]}}